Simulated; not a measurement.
{"formula": "C16H16FN3O4", "space_group": "P-1", "property": "spin–orbit splittings at the band edges", "method": {"name": "r²SCAN with spin–orbit coupling", "program": "dft", "known_error": "In our tests on 11 semiconductors with no atom heavier than tellurium, r²SCAN's split-off energies were typically 5% under the measured ones (in Carrier and Wei, arXiv:cond-mat/0403409), while its gaps are usually too narrow, and its spin splittings have had only one test against measurement (Sakano et al., arXiv:1205.3005)."}, "notes": ["The bands, and so the gap, were made self-consistent with spin–orbit coupling, with no atom moved.", "The crystal has an inversion, which with time reversal keeps every level twofold, so no band's spins are split.", "Coordinates of k are in the reciprocal axes of the conventional cell.", "The remaining notes are on the crystal's structure and ground state.", "In a crystal of molecules, the gap in r²SCAN+rVV10 was typically 35 to 45% narrower than by G₀W₀ in our tests."], "structure": {"cell": {"a": 8.411, "b": 8.729, "c": 11.036, "alpha": 72.94, "beta": 69.66, "gamma": 75.59}, "sites": [["C", "2i", -0.0058, 0.2952, 0.4881], ["C", "2i", 0.0465, 0.144, 0.561], ["C", "2i", 0.0915, 0.7513, 0.0851], ["C", "2i", 0.1111, 0.8996, 0.2147], ["C", "2i", 0.1079, 0.3808, 0.3828], ["C", "2i", 0.1524, 0.596, 0.8017], ["C", "2i", 0.2101, 0.0004, 0.1033], ["C", "2i", 0.2178, 0.0742, 0.5248], ["C", "2i", 0.2348, 0.9666, 0.9796], ["C", "2i", 0.277, 0.1293, 0.1094], ["C", "2i", 0.2818, 0.3126, 0.3476], ["C", "2i", 0.3216, 0.0672, 0.8627], ["C", "2i", 0.3352, 0.1579, 0.4186], ["C", "2i", 0.3671, 0.2246, -0.0053], ["C", "2i", 0.3864, 0.194, 0.8692], ["C", "2i", 0.4717, 0.2845, 0.6362], ["H", "2i", 0.0456, 0.6482, 0.0798], ["H", "2i", 0.0143, 0.6438, 0.8274], ["H", "2i", 0.0623, 0.5014, 0.3314], ["H", "2i", 0.182, 0.5103, 0.8892], ["H", "2i", 0.1844, 0.5306, 0.7239], ["H", "2i", 0.2212, 0.7773, 0.8284], ["H", "2i", 0.2585, 0.1519, 0.2051], ["H", "2i", 0.2556, 0.9539, 0.5814], ["H", "2i", 0.3348, 0.0434, 0.7686], ["H", "2i", 0.3673, 0.5164, 0.2183], ["H", "2i", 0.3409, 0.2914, 0.6343], ["H", "2i", 0.4203, 0.3586, 0.0836], ["H", "2i", 0.47, 0.1046, 0.3905], ["H", "2i", 0.4491, 0.829, 0.3873], ["H", "2i", 0.471, 0.6141, 0.4352], ["H", "2i", 0.5228, 0.3608, 0.2416], ["O", "2i", 0.0724, 0.9378, 0.3328], ["O", "2i", 0.251, 0.7237, 0.7531], ["O", "2i", 0.4377, 0.3481, 0.9912], ["O", "2i", 0.4703, 0.2972, 0.7628], ["N", "2i", 0.0548, 0.776, 0.2075], ["N", "2i", 0.1738, 0.8395, 0.9726], ["N", "2i", 0.3986, 0.3936, 0.2369], ["F", "2i", 0.1732, 0.6392, 0.4764]], "relaxed_in": "r²SCAN+rVV10", "starting_structure": "a measured one from the Crystallography Open Database"}, "values": {"r²SCAN_gap_without_the_coupling_eV": 2.96, "r²SCAN_gap_with_the_coupling_eV": 2.96, "valence_top_at": "zone-boundary point k = (0, 0.5, 0.5)", "conduction_bottom_at": "zone-boundary point k = (0.5, 0.5, 0)", "valence_spin_splitting_meV": 0, "valence_spin_splitting_coefficient_α_eV_Å": 0, "conduction_spin_splitting_meV": 0, "conduction_spin_splitting_coefficient_α_eV_Å": 0}, "ground_state": {"method": "r²SCAN+rVV10", "program": "dft", "energy_above_hull_meV_per_atom": 256, "magnetic_order": "none"}, "notes_on_the_results": {"notes": ["Without the coupling, neither edge is a threefold level that lies clear of the other bands, so no split-off energy is given.", "The remaining notes are on the crystal's structure and ground state.", "Its volume ends 9% smaller than in the measured structure from which it began. The calculation leaves out thermal and zero-point expansion."]}, "run_times": {"this_property": ["r²SCAN single point, 2 runs (80 atoms): 15 s (18 k-points) and 45 s (60 k-points) on 16 vCPUs (Intel Xeon).", "r²SCAN single point with band energies, 3 runs (80 atoms, 18 k-points): from 30 s (bands at 15 k-points) to 85 s (bands at 96 k-points) on 16 vCPUs (Intel Xeon), summing to 2.6 min.", "r²SCAN+SOC single point with band energies (80 atoms, 18 k-points, with a search for the band edges over many further k-points): 39 s on 16 vCPUs (Intel Xeon).", "Together these used 68 vCPU-minutes."]}}